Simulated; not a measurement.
{"formula": "Mg3MnRh4", "space_group": "Pmmm", "property": "orbital make-up of the electronic states", "method": {"name": "r²SCAN, with Löwdin's projections of the states", "program": "our DFT code", "known_error": "In our tests on 61 crystals, our DFT code and VASP agreed within 0.05 eV on a centre and 1 point on a share nine times in ten, but another choice of orbitals often changes a share by 10 to 60% of itself, and typically moves a centre by 0.1 eV, or by 0.3 for an early metal's d and 0.7 for a metal's p."}, "notes": ["Our DFT code projects the states on free atoms' orbitals, made orthogonal by Löwdin's method, and our own script averages over energy, so counts and shares are approximate.", "A shell's centre is the mean energy of the middle 80% of its filled states, over all its element's atoms, and its marks are the means around their 10% and 90% points. Its count includes its share of the bonds, so a formally empty shell has one too.", "Energies are from the Fermi level, and states are counted down to −12 eV. A shell may have gaps between its marks, so its centre is a mean and needn't be a level. Weight in a distant band can pull a mark far out, and the centre too.", "Densities of states are of both spins, and are converged to about 5%, except beside narrow peaks and in dips. Those at the Fermi level are averaged over about 0.1 eV, so beside a steep edge they take in its tail.", "The rest of the states lies in shells that aren't named, such as most elements' outer s, or in no orbital, as between the atoms. Most metals' empty p shells aren't projected on, so their neighbours' counts and shares take in part of that weight.", "The remaining notes are on the crystal's structure and ground state.", "r²SCAN can give a metal moments that are too large, or that the real one lacks, and can choose the wrong order."], "caution": "The crystal's structure or ground state is in some doubt; see the notes after the results.", "structure": {"cell": {"a": 3.071, "b": 4.341, "c": 8.68}, "sites": [["Mg", "1a", 0, 0, 0], ["Mg", "2r", 0, 0.5, 0.2504], ["Mn", "1c", 0, 0, 0.5], ["Rh", "1f", 0.5, 0.5, 0], ["Rh", "1h", 0.5, 0.5, 0.5], ["Rh", "2s", 0.5, 0, 0.2585]], "relaxed_in": "r²SCAN", "starting_structure": "a calculated one from the Alexandria database"}, "values": {"filled_shells": {"Mn 3d": {"electrons_per_atom": 5.5, "centre_eV": -2.7, "lower_mark_eV": -4.3, "upper_mark_eV": -0.8}, "Rh 4d": {"electrons_per_atom": 8.7, "centre_eV": -2.01, "lower_mark_eV": -3.8, "upper_mark_eV": -0.7}}, "states_at_the_fermi_level_per_eV_per_atom": 0.5, "mean_states_per_eV_per_atom_in_ranges_from_the_fermi_level": {"−1.5 to 0 eV": 1.38, "−0.3 to 0 eV": 0.63, "0 to 0.3 eV": 0.45, "0 to 1.5 eV": 0.3}, "shares_at_the_fermi_level_percent": {"Rh 4d": 62, "Mn 3d": 11, "the rest": 27}, "states_at_the_fermi_level_per_eV_per_atom_of_its_element": {"Mn 3d": 0.43, "Rh 4d": 0.63}}, "ground_state": {"method": "r²SCAN", "program": "our DFT code", "energy_above_hull_meV_per_atom": 2, "magnetic_order": "antiferromagnetic"}, "notes_on_the_results": {"notes": ["Within 1.5 eV of the Fermi level the density of states, per eV and atom and averaged over about 0.1 eV, is highest (2.05) at −1.20 eV. It stays above half of that from −1.98 to −0.48 eV, which reaches beyond those 1.5 eV. Within 1.5 eV of the Fermi level it is lowest (0.18) at +1.30 eV.", "The remaining notes are on the crystal's structure and ground state.", "A non-collinear magnetic order, of which none was calculated, is likely to be lower."]}, "run_times": {"this_property": ["Our DFT code, r²SCAN single point with density of states (32 atoms, 96 k-points, 720-point k-mesh for the density of states, spin-polarised): 11 min on 16 vCPUs (AMD EPYC)."]}}